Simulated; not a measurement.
{"formula": "BiF3", "space_group": "Pnma", "property": "surface energy and band edges", "of": {"face": "(0 1 0)", "termination": "F, with BiF at 1.34 Å beneath it as cut"}, "method": {"name": "r²SCAN on a slab, with HSE06 for the band edges that are marked so", "program": "dft", "known_error": "In our tests on ten faces, ionisation energies were on average 0.4 eV off in HSE06 and 0.8 in r²SCAN, and up to 1.1 and 1.7 too low (MgO), and seven faces' affinities 0.3 and 0.4 eV off on average, and up to 0.9 and 1.2; the surface energy is untested."}, "notes": ["The band edges are the crystal's own, and leave out the face's states in the gap.", "The cut breaks 12.7 Bi–F (2.35 Å) bonds per nm², for the two new faces together.", "The slab is bare and stoichiometric. A learned potential (PET-OMat) chose its cut and starting positions, from which r²SCAN relaxed it, with its middle held. A reconstruction may have been missed.", "The remaining notes are on the crystal's structure and ground state.", "Without spin–orbit coupling, the gap in r²SCAN of a compound of Pb, Bi or Po can be far wider than the real one, as it is in PbTe and Bi₂Te₃.", "With spin–orbit coupling a gap in r²SCAN is usually too narrow, so it needn't be nearer the real one than the gap without."], "values": {"surface_energy_J_per_m2": 0.53, "ionisation_energy_eV": 8.68, "electron_affinity_eV": 3.36, "ionisation_energy_hse06_eV": 9.3, "electron_affinity_hse06_eV": 3.13, "gap_at_face_eV": 4.85, "filled_surface_states_above_valence_top_eV": 0.26, "empty_surface_states_below_conduction_bottom_eV": 0.21, "tensile_surface_stress_averaged_over_directions_N_per_m": 1.0, "outer_atoms_move_out_from_slab_middle_A": {"F": -0.04}}, "structure": {"cell": {"a": 6.554, "b": 7.05, "c": 4.814}, "sites": [["Bi", "4c", 0.1373, 0.25, 0.0358], ["F", "4c", 0.4633, 0.25, 0.8759], ["F", "8d", 0.1641, 0.5593, 0.8592]], "relaxed_in": "r²SCAN", "starting_structure": "a calculated one from the Materials Project", "slab": {"atoms": 48, "thickness_A": 21.1, "surface_cell": {"a": 4.81, "b": 6.55, "gamma": 90.0}}}, "ground_state": {"method": "r²SCAN", "program": "dft", "energy_above_hull_meV_per_atom": 0, "magnetic_order": "none"}, "notes_on_the_results": {"notes": ["The values leave out spin–orbit coupling, which takes the crystal's gap from 5.32 to 4.22 eV, and can move both band edges."]}, "run_times": {"this_property": ["The learned potential PET-OMat, first guess at the structure, which DFT may not use (16 atoms): 9 s on 4 vCPUs (AMD EPYC).", "The learned potential PET-OMat, screening and relaxations of candidate slabs, 3 runs (at most 128 atoms): from 59 s (1 face) to 6.4 min (13 faces) on 16 vCPUs, summing to 8.5 min.", "r²SCAN relaxation in a fixed cell, 8 runs (cell with vacuum): from 17 s (48 atoms, 12 k-points, 4 steps) to 66 s (80 atoms, 9 k-points, 8 steps) on 16 vCPUs (AMD EPYC), summing to 5.2 min.", "r²SCAN single point, 8 runs (cell with vacuum): from 13 s (32 atoms, 20 k-points) to 57 s (80 atoms, 12 k-points) on 16 vCPUs (AMD EPYC), summing to 3.6 min.", "r²SCAN single point, 7 runs: from 9 s (16 atoms, 60 k-points) to 36 s (48 atoms, 4 k-points, cell with vacuum) on 4 vCPUs (AMD EPYC), summing to 2.3 min.", "r²SCAN single point with band energies, 4 runs (cell with vacuum): from 30 s (48 atoms, 20 k-points, bands at 22 k-points) to 98 s (80 atoms, 12 k-points, bands at 16 k-points) on 16 vCPUs (AMD EPYC), summing to 4.9 min.", "r²SCAN single point with band energies, 2 runs (16 atoms, bands at 1 k-point): 7 s (36 k-points) and 8 s (54 k-points) on 4 vCPUs (AMD EPYC).", "HSE06 single point with band energies (16 atoms, 36 k-points, bands at 5 k-points): 26 s on 16 vCPUs (AMD EPYC).", "HSE06 single point, 4 runs (cell with vacuum): from 4.0 min (32 atoms, 6 k-points) to 8.2 min (48 atoms, 4 k-points) on 16 vCPUs (AMD EPYC), summing to 27 min.", "Together these used 13 vCPU-hours.", "These runs were for 4 cuts of its faces together."]}}